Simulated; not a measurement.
{"formula": "YCu6O8", "space_group": "Fm-3m", "property": "band gap", "method": {"name": "HSE06, without phonons or spin–orbit coupling", "program": "dft", "known_error": "In our tests HSE06 and r²SCAN disagreed on which magnets are half-metals, as on Co₂MnSi and Co₂FeSi, and we have no test of one spin's gap against measurement."}, "notes": ["HSE06 exaggerates a metal's splitting of the spins, and can make a half-metal of one that really has no such gap, or no moments.", "The calculation keeps the crystal's symmetry, so it could miss a gap that needs orbitals or charges to order, or atoms to pair.", "The remaining notes are on the crystal's structure and ground state.", "Without a U, r²SCAN can turn an insulating oxide or halide with moments into a metal.", "r²SCAN can give a metal moments that are too large, or that the real one lacks, and can choose the wrong order."], "caution": "The crystal's structure or ground state is in some doubt; see the notes after the results.", "structure": {"cell": {"a": 9.224}, "sites": [["Y", "4a", 0, 0, 0], ["Cu", "24d", 0, 0.25, 0.25], ["O", "32f", 0.1444, 0.1444, 0.1444]], "relaxed_in": "r²SCAN", "starting_structure": "a calculated one, made by putting other elements into a structure from the Materials Project or the Crystallography Open Database and relaxing it with the learned potential PET-OMat"}, "values": {"band_gap_eV": 0.0, "gap_of_one_spin_eV": 2.53, "sizes_of_the_largest_moments_within_atomic_spheres_μB": {"Cu": 0.7, "O": 0.18}}, "ground_state": {"method": "r²SCAN", "program": "dft", "energy_above_hull_meV_per_atom": 57, "band_gap_eV": 0.0, "magnetic_order": "ferrimagnetic"}, "notes_on_the_results": {"notes": ["The bands touch, cross or nearly do, so any gap is under 0.05 eV.", "The band edges aren't followed once the gap has closed, so how far the bands overlap or have crossed is unknown.", "It is a half-metal in HSE06: the majority spin has a gap of 2.53 eV, with the Fermi level about 0.2 eV above the gap's lower edge.", "In r²SCAN it isn't a half-metal.", "The remaining notes are on the crystal's structure and ground state.", "In its magnetic order, a distortion strains the crystal by up to 0.5% and shifts atoms by up to 0.02 Å, which is averaged out in the structure that is given."]}, "run_times": {"this_property": ["HSE06 single point with band energies (15 atoms, 4×4×4 k-mesh, bands at 5 k-points, spin-polarised): 74 s on 16 vCPUs (AMD EPYC).", "PBEsol+U single point, 2 runs (15 atoms, 16 k-points, spin-polarised): 7 to 8 s each on 4 vCPUs (AMD EPYC).", "PBEsol+U search for the lowest filling of the orbitals (15 atoms, 16 k-points, spin-polarised, light settings): 7 s on 4 vCPUs (AMD EPYC).", "HSE06 single point with band energies (15 atoms, 4×4×4 k-mesh, bands at 5 k-points, spin-polarised): 3.1 min on 16 vCPUs (AMD EPYC).", "Together these used 71 vCPU-minutes."]}}